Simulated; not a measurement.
{"series": "Core levels after adsorption of H2O on bare HfO₂", "what_changes": "its form and face", "about": "These values are gathered from the members' own records, and the series may have further members that aren't given here. A pair of members is compared in the methods that have both. The methods disagree on it if two put it in opposite orders, each by more than any stated margin, and it's otherwise too close to tell if one is within that margin. Signs are counted likewise. A percentage is null where the mean size is within the margin. Agreement between methods doesn't show that they're right.", "quantities": [{"quantity": "O 1s binding energy from the clean face's vacuum level, in eV", "methods_and_checks": ["Plane-wave PAW DFT in VASP 6.6.1, as the difference of total energies with and without a core hole, corrected on a surface for the hole's periodic images. Each functional takes the same structure, which r²SCAN+rVV10 in our DFT code relaxed, mostly from a learned potential's proposal. Each element's binding energies are tied to one measured line, so the functionals' agreement on their size shows little, and it's their changes between members that test them. The runs have a frozen core, and on our test molecules r²SCAN's 2p shifts of Al, Si, P and S were on average 6 to 7% larger than all-electron PySCF's, by up to 0.6 eV, and some metals' were off by as large a share or more. A small shift whose initial- and final-state parts nearly cancel can be off by a larger one. A member with unlike atoms of an element gives the sort that its note names. Unless the quantity names an element, that atom can be of another element from one member to the next, as the one that binds comes first. Outside metals each face has its own zero, its vacuum level, so a change of binding energy between faces includes that of their potentials, and spectra wouldn't show it as it stands. Members can differ in their site and coverage, and their own records have the known errors."], "members": [{"member": "bare monoclinic HfO₂(-111)", "note": "1s of O in H2O, bonded to 2 H, and to Hf of the surface; its sort is unchecked against measurements", "r²SCAN": 538.21, "HSE06": 538.2, "PBEsol": 538.17}, {"member": "bare monoclinic HfO₂(001)", "note": "1s of O in H2O, bonded to 2 H, and to 2 Hf of the surface; its sort is unchecked against measurements", "r²SCAN": 539.93, "HSE06": 539.94, "PBEsol": 539.82}], "agreement": {"margin": 0.1, "all methods": {"on_each_member's_sign": {"agree": 2, "disagree": 0}, "on_each_pair's_order": {"agree": 1, "disagree": 0}}, "HSE06 against r²SCAN": {"on_each_member's_sign": {"agree": 2, "disagree": 0}, "on_each_pair's_order": {"agree": 1, "disagree": 0}, "mean_difference": 0.0, "mean_absolute_difference_as_percent_of_the_mean_size": 0.0, "mean_absolute_difference_in_changes_between_members_as_percent_of_their_mean_size": 1.2}, "PBEsol against r²SCAN": {"on_each_member's_sign": {"agree": 2, "disagree": 0}, "on_each_pair's_order": {"agree": 1, "disagree": 0}, "mean_difference": -0.075, "mean_absolute_difference_as_percent_of_the_mean_size": 0.0, "mean_absolute_difference_in_changes_between_members_as_percent_of_their_mean_size": 4.1}}}, {"quantity": "shift from free H2O's O bonded to 2 H, in eV", "methods_and_checks": ["Plane-wave PAW DFT in VASP 6.6.1, as the difference of total energies with and without a core hole, corrected on a surface for the hole's periodic images. Each functional takes the same structure, which r²SCAN+rVV10 in our DFT code relaxed, mostly from a learned potential's proposal. Each element's binding energies are tied to one measured line, so the functionals' agreement on their size shows little, and it's their changes between members that test them. The runs have a frozen core, and on our test molecules r²SCAN's 2p shifts of Al, Si, P and S were on average 6 to 7% larger than all-electron PySCF's, by up to 0.6 eV, and some metals' were off by as large a share or more. A small shift whose initial- and final-state parts nearly cancel can be off by a larger one. A member with unlike atoms of an element gives the sort that its note names. Unless the quantity names an element, that atom can be of another element from one member to the next, as the one that binds comes first. Outside metals each face has its own zero, its vacuum level, so a change of binding energy between faces includes that of their potentials, and spectra wouldn't show it as it stands. Members can differ in their site and coverage, and their own records have the known errors."], "members": [{"member": "bare monoclinic HfO₂(-111)", "note": "1s of O in H2O, bonded to 2 H, and to Hf of the surface; counted from free H2O's O bonded to 2 H; its sort is unchecked against measurements", "r²SCAN": -1.69, "HSE06": -1.7, "PBEsol": -1.73}, {"member": "bare monoclinic HfO₂(001)", "note": "1s of O in H2O, bonded to 2 H, and to 2 Hf of the surface; counted from free H2O's O bonded to 2 H; its sort is unchecked against measurements", "r²SCAN": 0.03, "HSE06": 0.04, "PBEsol": -0.08}], "agreement": {"margin": 0.1, "all methods": {"on_each_member's_sign": {"agree": 1, "disagree": 0, "too_close_to_tell": 1}, "on_each_pair's_order": {"agree": 1, "disagree": 0}}, "HSE06 against r²SCAN": {"on_each_member's_sign": {"agree": 1, "disagree": 0, "too_close_to_tell": 1}, "on_each_pair's_order": {"agree": 1, "disagree": 0}, "mean_difference": 0.0, "mean_absolute_difference_as_percent_of_the_mean_size": 1.2, "mean_absolute_difference_in_changes_between_members_as_percent_of_their_mean_size": 1.2}, "PBEsol against r²SCAN": {"on_each_member's_sign": {"agree": 1, "disagree": 0, "too_close_to_tell": 1}, "on_each_pair's_order": {"agree": 1, "disagree": 0}, "mean_difference": -0.075, "mean_absolute_difference_as_percent_of_the_mean_size": 8.7, "mean_absolute_difference_in_changes_between_members_as_percent_of_their_mean_size": 4.1}}}, {"quantity": "shift from the substrate's own line, of a surface atom that the species has changed, in eV", "methods_and_checks": ["Plane-wave PAW DFT in VASP 6.6.1, as the difference of total energies with and without a core hole, corrected on a surface for the hole's periodic images. Each functional takes the same structure, which r²SCAN+rVV10 in our DFT code relaxed, mostly from a learned potential's proposal. Each element's binding energies are tied to one measured line, so the functionals' agreement on their size shows little, and it's their changes between members that test them. The runs have a frozen core, and on our test molecules r²SCAN's 2p shifts of Al, Si, P and S were on average 6 to 7% larger than all-electron PySCF's, by up to 0.6 eV, and some metals' were off by as large a share or more. A small shift whose initial- and final-state parts nearly cancel can be off by a larger one. A member with unlike atoms of an element gives the sort that its note names. Unless the quantity names an element, that atom can be of another element from one member to the next, as the one that binds comes first. Outside metals each face has its own zero, its vacuum level, so a change of binding energy between faces includes that of their potentials, and spectra wouldn't show it as it stands. Members can differ in their site and coverage, and their own records have the known errors."], "members": [{"member": "bare monoclinic HfO₂(-111)", "note": "4f7/2 of surface Hf bonded to 6 O, and to O of the species; its sort is unchecked against measurements", "r²SCAN": 0.09, "HSE06": 0.11, "PBEsol": 0.08}, {"member": "bare monoclinic HfO₂(001)", "note": "4f7/2 of surface Hf bonded to 5 O, and to O of the species; its sort is unchecked against measurements", "r²SCAN": 0.14, "HSE06": 0.16, "PBEsol": 0.15}], "agreement": {"margin": 0.1, "all methods": {"on_each_member's_sign": {"agree": 1, "disagree": 0, "too_close_to_tell": 1}, "on_each_pair's_order": {"agree": 0, "disagree": 0, "too_close_to_tell": 1}}, "HSE06 against r²SCAN": {"on_each_member's_sign": {"agree": 1, "disagree": 0, "too_close_to_tell": 1}, "on_each_pair's_order": {"agree": 0, "disagree": 0, "too_close_to_tell": 1}, "mean_difference": 0.02, "mean_absolute_difference_as_percent_of_the_mean_size": 17.4, "mean_absolute_difference_in_changes_between_members_as_percent_of_their_mean_size": null}, "PBEsol against r²SCAN": {"on_each_member's_sign": {"agree": 1, "disagree": 0, "too_close_to_tell": 1}, "on_each_pair's_order": {"agree": 0, "disagree": 0, "too_close_to_tell": 1}, "mean_difference": 0.0, "mean_absolute_difference_as_percent_of_the_mean_size": 8.7, "mean_absolute_difference_in_changes_between_members_as_percent_of_their_mean_size": null}}}]}